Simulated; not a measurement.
{"formula": "Bi2GeO5", "space_group": "C2/c", "property": "Seebeck coefficient against doping and temperature", "of": {"carriers": "holes"}, "method": {"name": "Boltzmann equation at a constant relaxation time, on r²SCAN's bands with spin–orbit coupling", "program": "The DFT code and BoltzTraP2 26.3.1", "known_error": "In our only tests with gaps over 1 eV in r²SCAN, on three oxides and TiCoSb, whose gaps reach 2.2 eV, it fell short of all 14 measured coefficients, typically by a third. Our checks add no k-points between the lines that a note describes, so a value can occasionally be off by several times what they show, above all where many bands cross near an edge, as in a supercell."}, "notes": ["Each mass is that of one parabolic band with as many holes and the same conductivity or Seebeck coefficient.", "The values without an axis are for grains of all orientations side by side. In so low a symmetry the axes are the conductivity's principal ones, which are found anew at each doping and temperature.", "While one sign of carrier conducts, the coefficient depends on how the relaxation time changes with energy, and not on its length. The second set of values has scattering in proportion to the density of states, which in doped crystals missed measurements by more, nearly always falling short, and sometimes had the wrong sign.", "Doping only moves the Fermi level in the static crystal's bands, which is crude at 10²¹ per cm³. Phonon drag and polarons are left out, and whether the crystal can be so doped or so heated isn't calculated.", "The remaining notes are on the crystal's structure and ground state.", "With spin–orbit coupling a gap in r²SCAN is usually too narrow, so it needn't be nearer the real one than the gap without."], "caution": "Some of these results are doubtful; see the notes after them.", "structure": {"cell": {"a": 15.097, "b": 7.027, "c": 11.242, "beta": 122.27}, "sites": [["Bi", "8f", 0.0461, 0.2442, 0.4911], ["Bi", "8f", 0.1431, 0.1114, 0.8463], ["Ge", "8f", 0.1825, 0.4088, 0.3141], ["O", "8f", 0.0239, 0.086, 0.9079], ["O", "8f", 0.0883, 0.5072, 0.1515], ["O", "8f", 0.1263, 0.2017, 0.3339], ["O", "8f", 0.1982, 0.1339, 0.6727], ["O", "8f", 0.2046, 0.4357, 0.9504]], "relaxed_in": "r²SCAN", "starting_structure": "a calculated one from the Alexandria database"}, "values": {"net_doping_per_cm3": [1e+18, 1e+19, 1e+20, 1e+21], "seebeck_coefficient_microvolt_per_K": {"300 K": [780, 581, 382, 180], "600 K": [817, 619, 420, 220], "900 K": [842, 643, 445, 245]}, "seebeck_coefficient_with_scattering_by_density_of_states_microvolt_per_K": {"300 K": [776, 578, 379, 183], "600 K": [832, 634, 436, 238], "900 K": [869, 670, 472, 274]}, "seebeck_coefficient_by_axis_microvolt_per_K": {"best conducting": {"300 K": [768, 570, 371, 167], "600 K": [798, 599, 400, 198], "900 K": [818, 620, 421, 220]}, "second": {"300 K": [794, 596, 397, 195], "600 K": [839, 640, 442, 242], "900 K": [863, 664, 466, 266]}, "third": {"300 K": [789, 591, 392, 189], "600 K": [827, 629, 430, 230], "900 K": [852, 654, 455, 256]}}, "conductivity_over_relaxation_time_1e18_per_ohm_m_s": {"300 K": [0.0038, 0.038, 0.38, 3.6], "600 K": [0.0029, 0.029, 0.28, 2.7], "900 K": [0.0024, 0.024, 0.24, 2.3]}, "conductivity_over_relaxation_time_by_axis_1e18_per_ohm_m_s": {"best conducting": {"300 K": [0.0059, 0.059, 0.59, 5.4], "600 K": [0.004, 0.04, 0.39, 3.6], "900 K": [0.0029, 0.029, 0.29, 2.7]}, "second": {"300 K": [0.0031, 0.031, 0.31, 3.0], "600 K": [0.0027, 0.027, 0.27, 2.6], "900 K": [0.0024, 0.024, 0.24, 2.4]}, "third": {"300 K": [0.0024, 0.024, 0.24, 2.3], "600 K": [0.002, 0.02, 0.2, 1.9], "900 K": [0.0017, 0.017, 0.17, 1.6]}}, "fermi_level_below_the_valence_band_top_eV": {"300 K": [-0.18, -0.12, -0.06, 0.01], "600 K": [-0.41, -0.29, -0.17, -0.04], "900 K": [-0.64, -0.46, -0.28, -0.1]}, "conductivity_mass_in_electron_masses": {"300 K": [7.4, 7.4, 7.5, 7.8], "600 K": [9.8, 9.8, 9.9, 10], "900 K": [12, 12, 12, 12]}, "seebeck_mass_in_electron_masses": {"300 K": [9.2, 9.2, 9.1, 8.0], "600 K": [6.1, 6.1, 6.1, 5.7], "900 K": [4.9, 4.9, 4.9, 4.7]}, "highest_power_factor_over_relaxation_time_1e10_W_per_m_K2_s": {"300 K": 12, "600 K": 13, "900 K": 14}, "doping_at_that_power_factor_per_cm3": {"300 K": 9e+20, "600 K": 1e+21, "900 K": 1e+21}, "seebeck_coefficient_at_that_power_factor_microvolt_per_K": {"300 K": 190, "600 K": 220, "900 K": 245}, "gap_of_these_bands_eV": 2.71}, "ground_state": {"method": "r²SCAN", "program": "dft", "energy_above_hull_meV_per_atom": 51, "magnetic_order": "none"}, "notes_on_the_results": {"notes": ["The holes are so heavy that they may hop rather than move in bands, which the calculation assumes.", "The bands have a gap of 2.71 eV, against a gap of 3.11 eV without spin–orbit coupling.", "Within 0.3 eV of their top, the valence bands have maxima at Γ (one valley), at the zone-boundary point k = (1, 0, −0.5) (one valley, 0.02 eV lower), at a point near k = (0.63, 0, −0.63) (2 valleys, 0.11 eV lower), at a point near k = (0.17, 0.43, −0.17) (2 valleys, 0.14 eV lower) and further off at other points. Here k is in the reciprocal axes of the conventional cell. Valleys with a barrier of under 15 meV between them count as one. Where two bands cross, the interpolation can make the crossing look like a valley.", "The sums count the calculated bands' states within 1.2 eV of the band edges, with BoltzTraP2's limit on the Fermi function's argument (fd._FD_XMAX) set to 60. For the second set, our script finds the mean squared velocity at each energy in bins of 0.005 meV, on up to eight randomly shifted k-meshes.", "BoltzTraP2 interpolated the bands from 769 k-points that symmetry leaves distinct, and misses further points near the edges by about 1 meV. The crystal's lattice planes lie up to 9.5 Å apart, so each k-point near a band edge was put on a line of 16 across the zone, at right angles to those planes. As a check, the sums were repeated with lines of half as many, and with a Fourier series that is smoother from one line to the next, each time with other random shifts. That changes the given tables of Seebeck coefficients and conductivities by 1% or less, with a coefficient's size taken as at least 86 μV/K and at most 500.", "The highest power factor is sought among the dopings of 10¹⁷ to 10²¹ per cm³ that give the coefficient the carriers' own sign, and leave the Fermi level within 0.5 eV of the gap. At 600 and 900 K it is still rising at one of those limits.", "The remaining notes are on the crystal's structure and ground state.", "Another structure of this formula, one from the Materials Project in space group Cmc2_1, lies 43 meV per atom below the crystal.", "The ground state's band edges weren't searched for again with spin–orbit coupling, so its gap with that may be too wide.", "Without spin–orbit coupling, a wide gap in r²SCAN of an oxide of Bi is typically within about 10% of the measured edge of absorption."]}, "run_times": {"this_property": ["r²SCAN+SOC single point with band energies, 2 runs (32 atoms, 24 k-points): 88 s (bands at 31 k-points) and 2.2 min (bands at 69 k-points) on 16 vCPUs (Intel Xeon).", "r²SCAN+SOC single point with band energies, 6 runs (32 atoms, 24 k-points): from 2.5 min (bands at 120 k-points) to 6.2 min (bands at 119 k-points) on 16 vCPUs (Intel Xeon), summing to 25 min.", "BoltzTraP2, band interpolation and Boltzmann transport, 3 runs (32 atoms, 14 bands): from 12 s (389 irreducible k-points) to 21 s (769 irreducible k-points) on 4 vCPUs (AMD EPYC), summing to 50 s.", "BoltzTraP2, band interpolation and search for valleys (32 atoms, 14 bands, 60 irreducible k-points): 1 s on 4 vCPUs (AMD EPYC).", "Together these used 7.6 vCPU-hours."]}}